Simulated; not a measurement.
{"formula": "ScIrGe", "space_group": "Pnma", "property": "surface energy and work function", "of": {"face": "(1 0 0)", "termination": "Sc, with Ir at 0.96 Å beneath it as cut"}, "method": {"name": "r²SCAN on a slab", "program": "dft", "known_error": "In our r²SCAN tests, work functions were 0.2 eV too low on average and up to 0.7 (37 faces of 16 crystals), and five elements' mean surface energies within 21% of measurement; compounds' are untested."}, "notes": ["The surface stress is rough: in our test on one face of a metal, it went from 0.8 to 1.9 N/m with the mesh and the thickness.", "The cut parts a slightly buckled plane of atoms, and a face that ends in the whole plane can have very different values.", "The cut breaks 19.5 Sc–Ir (2.94 to 3.02 Å), 13.0 Sc–Ge (2.87 Å), 13.0 Sc–Sc (3.37 to 3.50 Å), 6.5 Ir–Ge (2.51 Å) and 6.5 Ir–Ir (3.07 Å) bonds per nm², for the two new faces together.", "The slab is bare and stoichiometric. A learned potential (PET-OMat) chose its cut and starting positions, from which r²SCAN relaxed it. A reconstruction may have been missed, and no other thickness was tried.", "The values leave out spin–orbit coupling."], "values": {"surface_energy_J_per_m2": 1.86, "work_function_eV": 2.89, "tensile_surface_stress_averaged_over_directions_N_per_m": 0.1, "outer_atoms_move_out_from_slab_middle_A": {"Sc": -0.31}}, "structure": {"cell": {"a": 6.491, "b": 4.131, "c": 7.453}, "sites": [["Sc", "4c", 0.0143, 0.25, 0.1895], ["Ir", "4c", 0.1621, 0.25, 0.5576], ["Ge", "4c", 0.283, 0.25, 0.8785]], "relaxed_in": "r²SCAN", "starting_structure": "a calculated one from the Materials Project", "slab": {"atoms": 24, "thickness_A": 13.0, "surface_cell": {"a": 4.13, "b": 7.45, "gamma": 90.0}}}, "ground_state": {"method": "r²SCAN", "program": "dft", "energy_above_hull_meV_per_atom": 0, "magnetic_order": "none"}, "run_times": {"this_property": ["The learned potential PET-OMat, first guess at the structure, which DFT may not use (12 atoms): 10 s on 4 vCPUs (Intel Xeon).", "The learned potential PET-OMat, screening and relaxations of candidate slabs, 3 runs (at most 112 atoms): from 53 s (1 face) to 5.0 min (14 faces) on 16 vCPUs (AMD EPYC), summing to 6.8 min.", "r²SCAN relaxation in a fixed cell (36 atoms, 36 k-points, cell with vacuum, 6 steps): 51 s on 16 vCPUs (AMD EPYC).", "r²SCAN single point (36 atoms, 84 k-points, cell with vacuum): 4 s on one H100 GPU.", "r²SCAN single point (12 atoms, 1,176 k-points): 2.5 min on 4 vCPUs (Intel Xeon Platinum 8488C).", "r²SCAN relaxation in a fixed cell, 2 runs (24 atoms, cell with vacuum, 6 steps): 28 s (45 k-points) and 40 s (54 k-points) on 16 vCPUs (AMD EPYC).", "r²SCAN single point, 4 runs: from 19 s (12 atoms, 1,134 k-points) to 38 s (24 atoms, 126 k-points, cell with vacuum) on 16 vCPUs (AMD EPYC), summing to 1.8 min.", "Together these used 3.0 vCPU-hours and 4 s of an H100.", "These runs were for 3 cuts of its faces together."]}}